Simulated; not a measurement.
{"formula": "PuPt4Ag", "space_group": "F-43m", "property": "Bader charges", "method": {"name": "r²SCAN, with Bader's analysis of the density", "program": "our DFT code", "known_error": "In our tests on over 100 crystals, our DFT code's and VASP's mean charges of an element differed by 0.01 e in the median, and by about 0.3 e at most, in perchlorates, where our DFT code's match a calculation with all the electrons."}, "notes": ["A Bader charge is not an oxidation state: in a salt it's usually smaller, and in an alloy it also counts how the atoms share the space.", "Our own script averages the atoms' charges, and gives any maximum of the density on a bond between two like atoms of a non-metal or metalloid to those atoms.", "Electrons between the atoms, as in an electride, count as an atom's unless the density has a maximum there.", "The values leave out spin–orbit coupling.", "The remaining notes are on the crystal's structure and ground state.", "A partly filled 5f shell has several states in r²SCAN, and a calculation can end in one that is up to 0.1 eV per atom above the lowest, with another gap and another ranking of the magnetic orders. In our tests, r²SCAN's volumes for metals with moments on plutonium ran from 6% too small to 10% too large.", "The ground state's moments on plutonium are the spins alone, without the orbital moments that spin–orbit coupling brings. The real moments on plutonium, and their order, may be quite different, and in many such metals they vanish.", "DFT can miss strong correlation in the 5f bands of plutonium, so the real states at the Fermi level may be quite different.", "r²SCAN can give a metal moments that are too large, or that the real one lacks, and can choose the wrong order."], "structure": {"cell": {"a": 7.563}, "sites": [["Pu", "4a", 0, 0, 0], ["Pt", "16e", 0.6245, 0.6245, 0.6245], ["Ag", "4c", 0.25, 0.25, 0.25]], "relaxed_in": "r²SCAN", "starting_structure": "a calculated one from the Open Quantum Materials Database"}, "values": {"mean_charges_e": {"Pu": 1.66, "Pt": -0.45, "Ag": 0.14}, "mean_basin_volumes_Å3": {"Pu": 18.5, "Pt": 18.1, "Ag": 17.4}}, "ground_state": {"method": "r²SCAN", "program": "our DFT code", "energy_above_hull_meV_per_atom": 0, "magnetic_order": "antiferromagnetic"}, "run_times": {"this_property": ["Our DFT code, r²SCAN single point with Bader charges (12 atoms, 500 k-points, spin-polarised): 70 s on 16 vCPUs (Intel Xeon)."]}}